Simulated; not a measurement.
{"material": "amorphous Ga₂O₃", "nominal_atomic_percent": {"Ga": 40.0, "O": 60.0}, "how_its_cells_were_made": "The learned potential PET-MAD-S 1.6 cooled 6 melts of about 100 atoms (starting temperature 2700 to 3000 K) at 60 to 67 K/ps, with its pressure corrected to DFT's, to 45% of their starting temperature, and then to 300 K in a few ps. VASP, in r²SCAN+rVV10 without spin, then relaxed each glass's atoms and volume at 0 K. Springs kept the hot anions from pairing. So fast a quench leaves more disorder than a real glass has, and the composition may really crystallise or unmix.", "cell": "Number 1 of 6. One cell's values scatter about the glass's.", "atoms_in_the_cell": {"Ga": 40, "O": 60}, "structure": {"method": "A learned potential's quench, last relaxed in r²SCAN+rVV10 by our DFT code.", "cubic_cell_side_angstrom": 10.594, "positions_angstrom": {"Ga": [[2.75, 8.75, 2.99], [8.16, 6.64, 2.75], [2.32, 5.46, 3.13], [1.94, 4.93, 8.45], [3.67, 4.46, 0.56], [1.54, 7.49, 10.18], [5.07, 6.4, 2.01], [6.69, 6.27, 7.3], [7.63, 3.99, 8.75], [4.87, 8.03, 9.68], [9.31, 0.98, 5.29], [0.71, 9.83, 8.15], [5.39, 1.12, 9.46], [0.89, 2.91, 1.58], [1.43, 3.12, 6.21], [5.26, 10.2, 1.27], [8.3, 2.65, 3.03], [4.54, 3.13, 4.72], [5.73, 7.71, 4.55], [10.29, 4.74, 4.29], [1.76, 0.84, 4.49], [0.59, 10.34, 0.75], [8.82, 8.67, 6.14], [10.0, 5.29, 0.28], [3.68, 5.8, 5.89], [0.25, 2.38, 9.34], [3.05, 8.83, 6.05], [6.02, 9.44, 7.11], [5.62, 2.85, 2.11], [9.62, 7.01, 8.34], [7.39, 6.44, 10.34], [8.02, 9.45, 0.26], [4.54, 3.54, 8.13], [7.23, 3.29, 5.72], [8.19, 9.68, 3.39], [8.37, 0.83, 8.13], [3.54, 0.96, 7.24], [0.14, 7.61, 2.57], [3.23, 1.4, 1.9], [8.53, 1.71, 0.42]], "O": [[8.28, 0.92, 3.74], [6.43, 3.28, 3.99], [3.25, 5.95, 1.59], [2.38, 10.1, 7.3], [5.83, 7.89, 8.11], [0.42, 1.66, 5.45], [2.39, 9.73, 4.56], [0.92, 4.72, 5.59], [0.4, 6.75, 0.88], [6.93, 9.77, 1.8], [3.65, 1.97, 8.74], [3.53, 4.63, 9.4], [3.59, 10.13, 1.99], [1.1, 9.16, 2.05], [8.92, 3.54, 4.5], [8.35, 7.04, 6.93], [6.44, 5.5, 9.03], [2.93, 1.93, 5.68], [5.34, 4.5, 1.37], [8.4, 7.97, 9.86], [7.42, 0.48, 9.76], [2.64, 7.16, 6.37], [3.24, 7.39, 9.77], [6.47, 6.42, 3.27], [5.5, 6.3, 5.85], [5.26, 0.41, 7.62], [3.63, 4.77, 4.3], [8.2, 1.82, 6.53], [4.4, 7.82, 3.2], [4.38, 2.01, 3.26], [0.93, 9.22, 9.87], [5.87, 7.26, 0.53], [8.95, 8.32, 2.29], [8.97, 5.47, 9.3], [0.57, 3.95, 10.53], [10.32, 8.5, 7.4], [0.83, 6.35, 8.81], [5.35, 3.15, 6.37], [3.15, 4.45, 7.03], [8.88, 2.63, 9.38], [7.37, 8.6, 4.7], [10.27, 0.75, 8.3], [1.55, 1.35, 2.76], [9.65, 2.65, 1.71], [1.72, 7.17, 3.5], [7.24, 2.34, 1.54], [7.81, 9.86, 7.21], [2.77, 3.11, 1.35], [1.06, 1.41, 0.14], [4.92, 1.46, 0.78], [6.11, 2.87, 9.02], [8.35, 5.62, 1.19], [9.67, 6.38, 3.74], [5.08, 9.83, 10.08], [4.88, 9.07, 5.69], [1.06, 3.31, 8.0], [7.62, 4.54, 6.98], [9.66, 9.77, 4.91], [9.35, 0.03, 0.79], [0.86, 4.38, 2.84]]}}, "density": {"method": "The volume that VASP's r²SCAN+rVV10 gave after the learned potential's quench.", "known_error": "It was 4% from the measured density (root mean square) in 45 oxide glasses and dense films.", "g_per_cm3": 5.24}, "thermal_conductivity": {"method": "Calculated by the harmonic theory of Allen and Feldman, in r²SCAN+rVV10 without spin, by our plane-wave PAW DFT code. That relaxed the cell's atoms again at its volume, to 0.003 eV/Å, and found its force constants by perturbation theory, at 500 eV and Γ. They were interpolated to 4×4×4 wavevectors, with the long-ranged forces of the Born charges. A mode's diffusivity sums its couplings to the others by the heat flux, and we gave that sum's delta function a Gaussian's standard deviation of 1.1 meV, which is four spacings of the lower half of the modes. The modes have Bose–Einstein statistics, and the structure is frozen at every temperature. Anharmonicity, the long free paths of sound waves, any electrons' heat and a film's interfaces are left out.", "known_error": "It usually reads low, and it failed its check on films. For about 55 bulk oxide glasses at room temperature, it gave a median 0.8 of the measured value, and 0.65 to 1.1 for eight in ten. About a quarter of those were measured as diffusivities, which we multiplied by our own heat capacities. For 19 oxide and nitride films the median was 0.8 too, but that range was 0.5 to 1.6, and it predicted the changes between one laboratory's films no better than assuming none. In–Zn and In–Ga–Zn oxides read 0.45 to 0.75, and no oxide of Hf or Zr could be checked. Other temperatures are nearly unchecked, and the cold values can be much lower still, as Si₃N₄'s was at 100 K.", "at_300_k_w_per_m_k": 0.898, "along_x_y_and_z_at_300_k_w_per_m_k": [0.881, 0.905, 0.908], "by_temperature_w_per_m_k": {"100 K": 0.49, "150 K": 0.656, "200 K": 0.767, "250 K": 0.844, "300 K": 0.898, "400 K": 0.965, "500 K": 1.0, "600 K": 1.02}}, "dielectric_response": {"method": "Perturbation theory in r²SCAN+rVV10 by our DFT code, on a shifted 2×2×2 mesh, with the ions' part from the harmonic modes at Γ. One soft mode can dominate that part in a cell.", "known_error": "These weren't themselves checked against measurements. In 356 oxide cells both constants were a median 2% above those of a method in VASP, whose static constant erred by about 25% against measured oxides. That one was 1.6 to 1.8 times too high for five of nine films with much La or Zr, and only 0.4 to 0.6 of the four highest measured constants, those of Nb₂O₅, SrTa₂O₆, LaLuO₃ and a bismuth borate.", "electronic_dielectric_constant": 3.56, "static_dielectric_constant": 12.1, "mean_born_charges_e": {"Ga": 2.95, "O": -1.97}}, "run_times": ["r²SCAN+rVV10 relaxation, perturbation theory with a field and Allen–Feldman sums in our DFT code (100 atoms): 607 s on 16 vCPUs (AMD EPYC)."]}